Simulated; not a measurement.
{"formula": "RhPd2Ag", "space_group": "R-3m", "property": "relaxed structure and formation energy", "method": {"name": "r²SCAN", "program": "dft", "known_error": "On alloys and other crystals with few anions or none in our tests, it missed measured formation enthalpies by 0.05 eV per atom and volumes by 1.5% on average. Its competing phases and elements may have used any of our builds. Put on one zero, their energies agreed within 0.13 meV per atom in nine of ten, but about one magnetic run in fifty ended in another state."}, "notes": ["A learned potential took the relaxation's first steps, and DFT finished it. No distortion of lower symmetry was looked for, except any that an order of spins or orbitals brings, so the crystal may be unstable against one.", "The hull is built from a list of measured and predicted phases of these elements, in the same method. Most of those were relaxed by a learned potential and then loosely by DFT, which in a few left the potential's cell as it was.", "In our tests the cohesive energies of 22 transition metals missed by 0.4 eV per atom on average, and a compound carries its elements' errors in proportion.", "The states at the Fermi level are averaged over about 0.1 eV.", "The formation energy is relative to fcc Rh, fcc Pd (ferromagnetic in r²SCAN, unlike the real metal; the moments lower that metal by about 10 meV per Pd atom) and fcc Ag.", "Our list of phases has no other structure of this formula, so none was compared.", "The calculation leaves out spin–orbit coupling, which is strong on Rh, and can change or remove the moments, and with them the order and any gap.", "r²SCAN can give a metal moments that are too large, or that the real one lacks, and can choose the wrong order."], "structure": {"cell": {"a": 2.777, "c": 27.367}, "sites": [["Rh", "3a", 0, 0, 0], ["Pd", "6c", 0, 0, 0.2526], ["Ag", "3b", 0, 0, 0.5]], "relaxed_in": "r²SCAN", "before_relaxation": {"source": "a calculated one from the Alexandria database", "space_group": "R-3m", "cell": {"a": 2.795, "c": 27.636}, "sites": [["Rh", "3a", 0, 0, 0], ["Pd", "6c", 0, 0, 0.253], ["Ag", "3b", 0, 0, 0.5]]}}, "values": {"formation_energy_eV_per_atom": 0.04, "energy_above_hull_meV_per_atom": 78, "cohesive_energy_eV_per_atom": 4.09, "band_gap_eV": 0.0, "states_at_fermi_level_per_eV_per_atom": 0.98, "unenhanced_sommerfeld_coefficient_mJ_per_K2_per_mol_of_atoms": 2.32, "density_g_per_cm3": 11.54, "volume_Å3_per_atom": 15.23, "magnetic_order": "ferromagnetic", "kind_of_order_is_decided_in_this_method": true, "net_moment_μB_per_formula_unit": 1.78, "dimensions_of_bonding": 3, "is_polar": false, "nearest_neighbours_Å": {"Rh–Pd": 2.73, "Ag–Ag": 2.78}, "neighbours": {"Rh": "6 Pd at 2.73 Å and 6 Rh at 2.78 Å [cuboctahedron]", "Pd": "3 Rh at 2.73 Å, 6 Pd at 2.78 Å and 3 Ag at 2.85 Å [cuboctahedron]", "Ag": "6 Ag at 2.78 Å and 6 Pd at 2.85 Å [cuboctahedron]"}, "lowest_mixture_of_other_formulas": [{"formula": "PdAg", "space_group": "R-3m", "share_of_atoms": 0.5, "formation_energy_eV_per_atom": -0.076, "structure_is_from": "the Materials Project"}, {"formula": "Pd", "share_of_atoms": 0.25}, {"formula": "Rh", "share_of_atoms": 0.25}], "energy_above_that_mixture_meV_per_atom": 78}, "run_times": {"relaxation_and_ground_state": ["The learned potential PET-MAD, first guess at the structure, which DFT may not use (4 atoms): 10 s on 4 vCPUs (AMD EPYC).", "r²SCAN single point, 7 runs: from 7 s (4 atoms, 128 k-points, spin-polarised) to 25 s (8 atoms, 392 k-points, spin-polarised, light settings) on 4 vCPUs, summing to 91 s.", "r²SCAN single point, 4 runs (spin-polarised): from 11 s (8 atoms, 392 k-points, light settings) to 39 s (16 atoms, 400 k-points, light settings) on 16 vCPUs (AMD EPYC), summing to 1.7 min.", "r²SCAN relaxation (4 atoms, 675 k-points, spin-polarised, 5 steps): 18 s on 4 vCPUs (Intel Xeon).", "r²SCAN relaxation, 4 runs (spin-polarised): from 8 s (8 atoms, 338 k-points, 4 steps) to 31 s (8 atoms, 1,728 k-points, 4 steps) on 16 vCPUs (AMD EPYC), summing to 71 s.", "r²SCAN single point, 2 runs (spin-polarised, light settings): 30 s (8 atoms, 392 k-points) and 52 s (16 atoms, 256 k-points) on 16 vCPUs.", "r²SCAN single point with band energies (4 atoms, 3,456 k-points, bands at 338 k-points, spin-polarised): 18 s on 16 vCPUs (AMD EPYC).", "Together these used 80 vCPU-minutes."]}}